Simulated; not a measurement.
{"formula": "KSbF6", "space_group": "Ia-3", "property": "band gap under pressure", "method": {"name": "r²SCAN, from cells of slightly less and more volume with the shape and atoms relaxed, at 0 K", "program": "dft", "known_error": "In our tests of r²SCAN on nine mostly stiff crystals without moments, the gap's dE/d ln V was on average 1.0 eV from the measured one and its dE/dP 7 meV per GPa, though a soft crystal's error per GPa can be many times that."}, "notes": ["The slopes leave out spin–orbit coupling, which can change them.", "The remaining notes are on the crystal's structure and ground state.", "The gap of a halide in r²SCAN is typically 25 to 35% too narrow, by our tests."], "caution": "Some of these results are doubtful; see the notes after them.", "values": {"gap_slope_with_pressure_meV_per_GPa": 20.2, "gap_slope_with_log_volume_eV": -0.4, "least_direct_gap_slope_with_log_volume_eV": -0.82, "hydrostatic_bulk_modulus_GPa": 19.8}, "structure": {"cell": {"a": 10.147}, "sites": [["K", "8a", 0, 0, 0], ["Sb", "8b", 0.25, 0.25, 0.25], ["F", "48e", 0.109, 0.1426, 0.3088]], "relaxed_in": "r²SCAN", "starting_structure": "a calculated one from the Materials Project"}, "ground_state": {"method": "r²SCAN", "program": "dft", "energy_above_hull_meV_per_atom": 0, "band_gap_eV": 6.31, "band_gap_with_spin_orbit_eV": 6.31, "magnetic_order": "none"}, "notes_on_the_results": {"notes": ["With 2% less and more volume (steps of 0.02 in ln V), and the shape and atoms relaxed, the pressure changes by +0.42 and −0.37 GPa, which is a bulk modulus of 19.8 GPa.", "The r²SCAN gap changes by +8 meV when squeezed and by −8 meV when stretched, so dE/d ln V is −0.40 eV and dE/dP is 20.2 meV per GPa.", "The least direct gap changes by +17 meV when squeezed and by −16 meV when stretched, so its dE/d ln V is −0.82 eV and its dE/dP is 41.4 meV per GPa.", "A slope of under 1 eV in the volume is within the method's error, so even its sign is unsure."]}, "run_times": {"this_property": ["r²SCAN relaxation in a fixed cell, 3 runs (32 atoms, 5×5×5 k-mesh, 4 steps): 15 to 18 s each on 16 vCPUs (AMD EPYC), summing to 50 s.", "r²SCAN single point with band energies, 3 runs (32 atoms, 3×3×3 k-mesh, bands at 8 k-points): 17 to 19 s each on 4 vCPUs (AMD EPYC), summing to 53 s.", "Together these used 17 vCPU-minutes."]}}